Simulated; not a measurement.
{"formula": "Ta4Rh5", "space_group": "I4/mmm", "property": "plasma frequency and Fermi velocity", "method": {"name": "r²SCAN", "program": "The DFT code and BoltzTraP2 26.3.1", "known_error": "In our tests on 28 metals, its plasma frequencies missed the measured ones by 13% in the median and were mostly too high, most of all in the magnets Fe and FeSn, at 1.7 and 2.6 times the measured."}, "notes": ["BoltzTraP2 interpolated the bands from 357 irreducible k-points. The sums over the Fermi surface are at 300 K, without spin–orbit coupling. The plasma frequency is Drude's, unscreened. All electrons are taken to have one mean free path λ, which isn't calculated. Correlations that make electrons heavier are left out."], "values": {"plasma_frequency_eV": 2.93, "rms_fermi_velocity_1e5_m_per_s": 2.53, "resistivity_times_mean_free_path_1e-16_ohm_m2": 16.1, "lowest_plasma_frequency_eV": 2.67, "highest_plasma_frequency_eV": 3.38, "resistivity_times_mean_free_path_along_best_axis_1e-16_ohm_m2": 12.1, "resistivity_times_mean_free_path_along_worst_axis_1e-16_ohm_m2": 19.4}, "structure": {"cell": {"a": 8.424, "c": 3.928}, "sites": [["Ta", "8i", 0.3132, 0, 0], ["Rh", "2a", 0, 0, 0], ["Rh", "8h", 0.3347, 0.3347, 0]], "relaxed_in": "r²SCAN", "starting_structure": "a calculated one from the Alexandria database"}, "ground_state": {"method": "r²SCAN", "program": "dft", "energy_above_hull_meV_per_atom": 24, "magnetic_order": "none"}, "notes_on_the_results": {"notes": ["The plasma frequency is 2.67 eV in the ab plane and 3.38 along c, with a root mean square of 2.93.", "The resistivity times λ is 19.4 × 10⁻¹⁶ Ω m² in the ab plane and 12.1 along c, with a harmonic mean of 16.1."]}, "run_times": {"this_property": ["r²SCAN single point with band energies, 2 runs (9 atoms, 320 k-points): 11 s (bands at 78 k-points) and 16 s (bands at 150 k-points) on 4 vCPUs (AMD EPYC).", "r²SCAN single point with band energies, 3 runs (9 atoms, 320 k-points): from 9 s to 12 s (both of those: bands at 320 k-points) on 16 vCPUs (AMD EPYC), summing to 33 s.", "BoltzTraP2, band interpolation and Boltzmann transport, 3 runs (9 atoms, 7 bands): from 4 s (150 irreducible k-points) to 5 s (357 irreducible k-points) on 4 vCPUs (AMD EPYC), summing to 14 s.", "Together these used 12 vCPU-minutes."]}}